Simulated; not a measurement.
{"material": "amorphous Al₀.₇Y₀.₃O₁.₅ on Si", "family": "amorphous insulators on silicon, germanium and other cubic channels", "design": {"channel": "Si", "host": "Al", "guest": "Y", "share": 0.3, "nitrogen": 0}, "what": "one cell of amorphous Al₀.₇Y₀.₃O₁.₅", "formula": "Al32Y14O69", "method": "Quenched from the melt with the learned potential PET-MAD, which also gave the vibrations, and relaxed with its cell in r²SCAN (our DFT code). The gap with vibrations is from one snapshot, so its difference from the gap at rest is noisy. A gap is at Γ. It passes over one filled level for every 20 anions, and up to as many empty ones that are spread over fewer than ten atoms. Our DFT code is version 0.2.0, and VASP is version 6.6.1, in our patched build r10. PET-MAD gives forces in two ways, as the gradient of its energy and by a quicker direct prediction, which needn't agree with it. This cell was quenched with the gradient, and the glasses in the method's own check against measurements with the direct forces. The optical permittivity is from r²SCAN in VASP.", "check_against_measurements": {"summary": "This method failed its check, against internal photoemission from one group on 12 channels and photoemission from seven groups on silicon. Between channels, a change in the insulator's conduction edge over the channel's valence edge was 0.68 eV off (root mean square), where 0.5 was allowed and predicting no change gives 0.70. A change of insulator was 0.69 eV off for electrons, against 0.64, and 0.87 for holes, against 0.92. Without silica, both were about twice as far off as predicting no change. Against internal photoemission, the conduction edges of insulators other than silica lay 0.5 eV too low on silicon, on average, and 0.5 eV too high on germanium. Barriers for holes were 0.7 eV too high on average, and Al₂O₃'s and HfO₂'s on silicon 0.9 to 2.3 eV too high. Nine of the alloy channels weren't compared, SiGe among them. The channel's gap, which the barrier for electrons subtracts, is unchecked, as are the density, the permittivity and the bonds.", "properties": {}}, "caveats": ["By our own rule, a cell is partly crystallised if its cations' strongest Bragg peak is over half a perfect crystal's. Glassy ones have 0.15 to 0.4 of it, and some lie between.", "The hybrid's gaps of these glasses can miss those of real films by about 2 eV either way. Silica's is 9.9 eV against a measured 8.9 (Afanas'ev and Stesmans, 2000)."], "quench_ps": 13.8, "partly_crystallised": false, "density_g_cm3": 3.643, "optical_permittivity_zz": 3.007, "gap_ev": {"r2scan": 4.376, "hse06": 5.41, "dielectric_dependent_pbe0": 6.941, "dielectric_dependent_pbe0_with_vibrations": 6.583}, "cations": {"Al": {"anions_around": 4.438, "median_bond_angstrom": 1.798}, "Y": {"anions_around": 6.643, "median_bond_angstrom": 2.343}}, "largest_force_left_ev_angstrom": 0.044, "structure_from_learned_potential": {"lattice_angstrom": [[11.372, 0.0, 0.0], [0.0, 11.372, 0.0], [0.0, 0.0, 11.372]], "sites_fractional": [["Y", 0.6593, 0.2124, 0.6026], ["Al", 0.7391, 0.5246, 0.2668], ["Al", 0.8057, 0.4974, 0.026], ["Al", 0.9802, 0.2634, 0.563], ["Al", 0.4787, 0.2683, 0.9159], ["O", 0.4967, 0.2759, 0.6579], ["O", 0.6587, 0.7803, 0.5867], ["O", 0.1587, 0.5939, 0.1653], ["Al", 0.9313, 0.2037, 0.8194], ["Y", 0.4758, 0.4805, 0.6887], ["O", 0.1374, 0.8413, 0.9794], ["O", 0.3676, 0.2573, 0.4331], ["Al", 0.3464, 0.6349, 0.4839], ["O", 0.8787, 0.9486, 0.6525], ["O", 0.8067, 0.5844, 0.8922], ["O", 0.4284, 0.2654, 0.0719], ["O", 0.4193, 0.7713, 0.4557], ["O", 0.2675, 0.0842, 0.1538], ["O", 0.3525, 0.6282, 0.6437], ["Al", 0.9519, 0.881, 0.2725], ["O", 0.8219, 0.3939, 0.276], ["Al", 0.0555, 0.7569, 0.8719], ["Al", 0.3127, 0.6757, 0.1876], ["Al", 0.0478, 0.0906, 0.3498], ["O", 0.0845, 0.1832, 0.4806], ["O", 0.6514, 0.4691, 0.0019], ["Y", 0.5267, 0.829, 0.7497], ["O", 0.622, 0.7138, 0.9932], ["O", 0.1268, 0.9464, 0.6131], ["Al", 0.3335, 0.4084, 0.3981], ["O", 0.28, 0.1172, 0.6332], ["Al", 0.2027, 0.6802, 0.6833], ["Al", 0.6467, 0.5932, 0.9018], ["O", 0.1046, 0.3145, 0.1289], ["O", 0.6212, 0.9062, 0.1033], ["O", 0.8633, 0.0626, 0.8945], ["O", 0.4939, 0.9551, 0.5888], ["Y", 0.3054, 0.9209, 0.5255], ["O", 0.2183, 0.4855, 0.4758], ["Y", 0.2407, 0.2023, 0.0044], ["O", 0.4544, 0.7527, 0.1918], ["Al", 0.1251, 0.0958, 0.6046], ["O", 0.9154, 0.8417, 0.8971], ["Al", 0.1738, 0.4365, 0.1941], ["Al", 0.8502, 0.0411, 0.5317], ["O", 0.9393, 0.988, 0.4176], ["O", 0.3601, 0.5879, 0.0648], ["O", 0.2073, 0.0231, 0.8923], ["O", 0.0555, 0.9928, 0.2124], ["Al", 0.665, 0.969, 0.2347], ["Al", 0.2282, 0.9587, 0.2425], ["O", 0.6813, 0.9556, 0.8118], ["O", 0.9451, 0.3602, 0.8415], ["O", 0.441, 0.4198, 0.8836], ["O", 0.0599, 0.6308, 0.9594], ["O", 0.6089, 0.8815, 0.3531], ["Al", 0.6144, 0.9069, 0.5083], ["Y", 0.2665, 0.5371, 0.9006], ["O", 0.1833, 0.0066, 0.3863], ["O", 0.6999, 0.0386, 0.5065], ["O", 0.6419, 0.3178, 0.4462], ["O", 0.4461, 0.4967, 0.4663], ["O", 0.3839, 0.9625, 0.3084], ["O", 0.3457, 0.9169, 0.7495], ["O", 0.0574, 0.4441, 0.3001], ["Y", 0.9456, 0.5383, 0.746], ["O", 0.9851, 0.7638, 0.3703], ["O", 0.9133, 0.3962, 0.0689], ["Al", 0.8367, 0.9332, 0.7989], ["Al", 0.3628, 0.2455, 0.5902], ["Al", 0.7234, 0.6396, 0.5538], ["O", 0.0196, 0.1734, 0.691], ["O", 0.8687, 0.644, 0.6021], ["O", 0.8492, 0.1999, 0.5156], ["O", 0.5915, 0.4663, 0.2673], ["O", 0.1874, 0.7251, 0.5301], ["O", 0.3008, 0.6251, 0.3328], ["Al", 0.1656, 0.4358, 0.6119], ["Al", 0.9646, 0.3465, 0.2193], ["Al", 0.2765, 0.8677, 0.8913], ["Y", 0.7587, 0.2245, 0.331], ["O", 0.6413, 0.509, 0.592], ["O", 0.149, 0.5373, 0.7256], ["O", 0.4178, 0.8487, 0.9504], ["Y", 0.7889, 0.7842, 0.0684], ["O", 0.2169, 0.8054, 0.1885], ["O", 0.3157, 0.3949, 0.2446], ["O", 0.0375, 0.1857, 0.9492], ["O", 0.7932, 0.602, 0.1452], ["O", 0.9509, 0.2005, 0.2805], ["O", 0.2862, 0.3582, 0.6557], ["O", 0.7105, 0.5915, 0.4031], ["Al", 0.1002, 0.723, 0.0905], ["Al", 0.5154, 0.8052, 0.0569], ["Al", 0.0313, 0.3446, 0.9769], ["Y", 0.4191, 0.1581, 0.2522], ["O", 0.7817, 0.1957, 0.7493], ["O", 0.0132, 0.4064, 0.5943], ["O", 0.5594, 0.6327, 0.7844], ["O", 0.9714, 0.7938, 0.1361], ["O", 0.3697, 0.1788, 0.856], ["O", 0.0445, 0.7298, 0.723], ["O", 0.8126, 0.9269, 0.2173], ["Al", 0.6007, 0.4694, 0.4366], ["Al", 0.4656, 0.8321, 0.3228], ["O", 0.6093, 0.1944, 0.9186], ["O", 0.2394, 0.7271, 0.8281], ["Al", 0.7103, 0.1069, 0.859], ["Y", 0.1071, 0.6169, 0.3656], ["Al", 0.3096, 0.0638, 0.78], ["Y", 0.4853, 0.4503, 0.1081], ["Y", 0.9938, 0.8141, 0.5576], ["Y", 0.0256, 0.9994, 0.0124], ["O", 0.6157, 0.1148, 0.2533], ["O", 0.1785, 0.3828, 0.94]]}, "structure_after_r2scan": {"lattice_angstrom": [[11.467, 0.191, -0.012], [0.191, 11.146, 0.137], [-0.012, 0.137, 11.459]], "sites_fractional": [["Y", 0.6628, 0.2174, 0.6004], ["Al", 0.7319, 0.5299, 0.2654], ["Al", 0.8038, 0.5028, 0.0279], ["Al", 0.9792, 0.2646, 0.5639], ["Al", 0.4788, 0.2638, 0.9197], ["O", 0.4989, 0.2709, 0.6595], ["O", 0.6585, 0.7825, 0.5856], ["O", 0.1595, 0.5894, 0.1688], ["Al", 0.932, 0.2091, 0.8217], ["Y", 0.477, 0.4787, 0.6903], ["O", 0.1382, 0.8423, 0.9813], ["O", 0.3687, 0.2554, 0.4376], ["Al", 0.3404, 0.6319, 0.4863], ["O", 0.8828, 0.9527, 0.6509], ["O", 0.8066, 0.5917, 0.8941], ["O", 0.4248, 0.262, 0.0711], ["O", 0.4162, 0.7659, 0.4544], ["O", 0.2638, 0.083, 0.1517], ["O", 0.3472, 0.625, 0.6457], ["Al", 0.9495, 0.881, 0.2697], ["O", 0.8193, 0.3972, 0.2728], ["Al", 0.0624, 0.7582, 0.8696], ["Al", 0.3152, 0.6704, 0.1903], ["Al", 0.0484, 0.0885, 0.3523], ["O", 0.0815, 0.177, 0.4856], ["O", 0.6515, 0.4765, 0.0033], ["Y", 0.5404, 0.8324, 0.7467], ["O", 0.6208, 0.7308, 0.9769], ["O", 0.1336, 0.94, 0.6137], ["Al", 0.3343, 0.4107, 0.3978], ["O", 0.2811, 0.114, 0.6344], ["Al", 0.1987, 0.6802, 0.6809], ["Al", 0.6478, 0.6001, 0.8992], ["O", 0.1041, 0.313, 0.1282], ["O", 0.617, 0.9047, 0.1091], ["O", 0.8646, 0.0668, 0.8945], ["O", 0.4945, 0.9625, 0.5807], ["Y", 0.3093, 0.9227, 0.5221], ["O", 0.2173, 0.4799, 0.4796], ["Y", 0.2409, 0.1951, 0.9967], ["O", 0.4585, 0.7421, 0.1957], ["Al", 0.1262, 0.0928, 0.6138], ["O", 0.9205, 0.8435, 0.8965], ["Al", 0.1739, 0.4286, 0.1969], ["Al", 0.8517, 0.0436, 0.5276], ["O", 0.9401, 0.9858, 0.4171], ["O", 0.3569, 0.5847, 0.0652], ["O", 0.2089, 0.0241, 0.8814], ["O", 0.0543, 0.9907, 0.2146], ["Al", 0.6616, 0.9711, 0.2351], ["Al", 0.2284, 0.9559, 0.2414], ["O", 0.688, 0.9643, 0.8071], ["O", 0.9455, 0.3661, 0.8449], ["O", 0.4408, 0.4186, 0.8838], ["O", 0.0686, 0.6296, 0.9613], ["O", 0.6083, 0.8795, 0.3531], ["Al", 0.616, 0.913, 0.5037], ["Y", 0.2631, 0.5355, 0.9011], ["O", 0.1854, 0.0044, 0.3835], ["O", 0.7033, 0.042, 0.499], ["O", 0.6414, 0.3182, 0.4419], ["O", 0.4447, 0.4931, 0.4715], ["O", 0.3842, 0.9588, 0.3046], ["O", 0.3604, 0.9114, 0.7546], ["O", 0.0579, 0.4378, 0.3018], ["Y", 0.9454, 0.5435, 0.7451], ["O", 0.9816, 0.7603, 0.3684], ["O", 0.9137, 0.3997, 0.0703], ["Al", 0.843, 0.9385, 0.7968], ["Al", 0.3659, 0.2426, 0.5924], ["Al", 0.7223, 0.6377, 0.5508], ["O", 0.0195, 0.1739, 0.6956], ["O", 0.8666, 0.6437, 0.5973], ["O", 0.85, 0.2042, 0.5156], ["O", 0.5872, 0.4716, 0.266], ["O", 0.1836, 0.719, 0.5258], ["O", 0.3033, 0.6115, 0.334], ["Al", 0.1661, 0.4317, 0.6166], ["Al", 0.9636, 0.3473, 0.2199], ["Al", 0.2754, 0.8678, 0.892], ["Y", 0.7563, 0.224, 0.3271], ["O", 0.6416, 0.5058, 0.59], ["O", 0.1478, 0.5359, 0.7266], ["O", 0.4023, 0.8504, 0.9707], ["Y", 0.7874, 0.7919, 0.063], ["O", 0.2167, 0.8013, 0.1917], ["O", 0.3158, 0.3833, 0.2467], ["O", 0.0366, 0.1849, 0.9521], ["O", 0.7854, 0.6097, 0.1439], ["O", 0.9497, 0.1999, 0.2822], ["O", 0.2876, 0.3527, 0.6631], ["O", 0.7041, 0.5948, 0.4012], ["Al", 0.1016, 0.7218, 0.091], ["Al", 0.5129, 0.8064, 0.0609], ["Al", 0.0317, 0.3463, 0.9793], ["Y", 0.4109, 0.1605, 0.252], ["O", 0.7818, 0.2094, 0.7511], ["O", 0.015, 0.4074, 0.5968], ["O", 0.5609, 0.6325, 0.7794], ["O", 0.9704, 0.796, 0.133], ["O", 0.3798, 0.1701, 0.8575], ["O", 0.0388, 0.73, 0.7225], ["O", 0.8107, 0.9342, 0.2146], ["Al", 0.5973, 0.4722, 0.4357], ["Al", 0.4685, 0.8255, 0.3231], ["O", 0.6152, 0.1987, 0.9296], ["O", 0.2298, 0.7335, 0.8231], ["Al", 0.714, 0.1158, 0.8588], ["Y", 0.1067, 0.6116, 0.3643], ["Al", 0.3192, 0.0606, 0.7788], ["Y", 0.4873, 0.4467, 0.1051], ["Y", 0.9949, 0.8139, 0.553], ["Y", 0.0214, 0.9977, 0.018], ["O", 0.6101, 0.1195, 0.2534], ["O", 0.1774, 0.3794, 0.9369]]}, "run_times": ["r²SCAN and HSE06 on the channel's crystal in our DFT code (8 atoms): 26 s on 16 vCPUs (Intel Xeon).", "melt and quench of the insulator on the channel with PET-MAD, 10 runs (229 atoms): 695 to 1,360 s each on 16 vCPUs (AMD EPYC, Intel Xeon).", "r²SCAN relaxation of the stack in our DFT code, 10 runs (229 atoms): 89 to 233 s each on 16 vCPUs (AMD EPYC, Intel Xeon).", "melt, quench and vibrations of the glass with PET-MAD, on its energy's gradient, 6 runs (115 atoms): 2,266 to 3,329 s each on 4 vCPUs (AMD EPYC, Intel Xeon).", "r²SCAN relaxation of the glass in our DFT code, 6 runs (115 atoms): 130 to 375 s each on 16 vCPUs (Intel Xeon).", "levels of the glass in our DFT code, once with HSE06 and twice with dielectric-dependent PBE0, 6 runs (115 atoms): 246 to 623 s each on 16 vCPUs (Intel Xeon)."]}